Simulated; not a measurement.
{"formula": "SrSe", "space_group": "Fm-3m", "property": "a first look at the mean thermal expansion and, from orthorhombic up, each axis's", "method": {"name": "quasi-harmonic phonons in a learned potential, starting from the crystal as relaxed in r²SCAN+rVV10", "program": "the learned potential PET-OMAD", "settings": {"potential": "PET-OMAD"}, "run_in": "PET-OMAD", "by_quantity": ["bulk modulus: PET-OMAD, Reuss's bound at 300 K, on a structure that the potential relaxed and DFT didn't", "Grüneisen parameter, linear thermal expansion: PET-OMAD, quasi-harmonic to first order, on a structure that the potential relaxed and DFT didn't, at 300 K", "heat capacity: PET-OMAD, quasi-harmonic to first order, at constant pressure, on a structure that the potential relaxed and DFT didn't, at 300 K", "mean linear thermal expansion: PET-OMAD, quasi-harmonic to first order, on a structure that the potential relaxed and DFT didn't"], "in_general": "The potential, not DFT, relaxes the crystal, whose phonons are calculated with it pulled and pushed. Grüneisen's relation gives the expansion, at the volume of 0 K. A potential's phonons can change erratically with strain. Which axis expands most is often wrong. The potential gives the forces and stresses. Our own scripts relax the crystal and take its compliance and force constants by finite differences, phonopy interpolates those, and the scripts sum over the modes.", "caveats": ["This first-order formula was chosen here over the full quasi-harmonic one because it matched measured expansions better, and this crystal may have been among those compared."]}, "structure": {"cell": {"a": 6.242}, "sites": [["Sr", "4a", 0, 0, 0], ["Se", "4b", 0.5, 0.5, 0.5]], "relaxed_in": "r²SCAN+rVV10", "starting_structure": "a measured one from the Crystallography Open Database"}, "values": {"mean_linear_thermal_expansion_at_300_K_by_a_learned_potential_in_10⁻⁶/K": 14.9, "mean_linear_thermal_expansion_from_300_to_1000_K_by_a_learned_potential_in_10⁻⁶/K": 15.3, "mean_Grüneisen_parameter_at_300_K_by_a_learned_potential": 1.44, "thermal_pressure_coefficient_at_300_K_by_a_learned_potential_in_MPa/K": 1.94, "Reuss_bulk_modulus_at_300_K_by_a_learned_potential_in_GPa": "41.3 (and 44.1 at 0 K without vibrations)", "heat_capacity_at_constant_pressure_at_300_K_by_a_learned_potential_in_J/(K·mol_of_atoms)": 24.7, "thermal_expansion_along_a_at_300_K_by_a_learned_potential_in_10⁻⁶/K": 14.9, "thermal_expansion_along_b_at_300_K_by_a_learned_potential_in_10⁻⁶/K": 14.9, "thermal_expansion_along_c_at_300_K_by_a_learned_potential_in_10⁻⁶/K": 14.9}, "notes_on_the_results": {"notes": ["Thermal expansion, quasi-harmonic to first order, in the learned potential PET-OMAD, which learned PBEsol. The potential itself relaxed the crystal, to 29.74 Å³ per atom, and every value here is for that structure, which DFT didn't relax. The phonons are on a dense mesh, with the crystal pulled and pushed a little. It leaves out electrons, spins, defects, melting and other changes of phase, and any anharmonicity beyond the modes' shift with strain.", "At 300 K the mean linear coefficient is 14.9 × 10⁻⁶/K. The mean coefficient is 11.8 at 100 K, 14.4 at 200 K, 15.2 at 400 K, 15.3 at 500 K, 15.3 at 700 K and 15.4 at 1000 K, and averages 15.3 from 300 to 1000 K. The modes and the stiffness are kept as at 0 K, so a real crystal's coefficient usually rises further when hot.", "At 300 K the coefficient is the mean Grüneisen parameter, 1.44, times the heat capacity, 1.35 J/(K cm³), over three times the bulk modulus, 43.3 GPa by Reuss's bound, all at the volume that zero-point motion gives at 0 K. The first two multiply to the thermal pressure coefficient, by which the pressure rises at fixed volume: 1.94 MPa/K.", "The lowest third of the modes, at 76 cm⁻¹ on average and with 62% of their kinetic energy on Sr, have a Grüneisen parameter of 0.77, and add 2.7 × 10⁻⁶/K to the mean coefficient. For the middle third (120 cm⁻¹, 58% on Se) those are 1.70 and 5.9, and for the highest (149 cm⁻¹, 53% on Se) 1.87 and 6.4.", "Zero-point motion changes the static crystal's volume by +0.42%, and warming to 300 K by a further +1.02%. That takes the bulk modulus from the static crystal's 44.1 GPa to 41.3. The heat capacity at 300 K is 24.3 J/(K·mol of atoms) at constant volume, and 24.7 at constant pressure."]}, "run_times": {"this_calculation": ["The learned potential PET-OMAD, relaxation (2 atoms): 9 s on 4 vCPUs (AMD EPYC).", "The learned potential PET-OMAD, relaxation, and quasi-harmonic phonons in supercells (2-atom unit cell): 25 s on 4 vCPUs (AMD EPYC).", "Together these used 2.3 vCPU-minutes."]}}